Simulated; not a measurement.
{"property": "capture of carriers at a defect's level", "host": "β-Ga₂O₃", "formula": "Ga2O3", "space_group": "C2/m", "defect": "Fe on a site of Ga next to S on a site of O", "symbol": "Fe_Ga–S_O", "level": "(+2/+1)", "lies_on": "site 1 of O's 3 kinds (3 Ga at a mean 1.91 Å in the crystal) and site 2 of Ga's 2 kinds (6 O at a mean 2.00 Å in the crystal)", "method": "Every value is calculated by DFT, and not measured, in our plane-wave PAW DFT code. Each is under its method's name: the screened hybrid HSE06; DD-r²SCAN, which is r²SCAN with a share of 1/ε∞ = 0.265 of unscreened exact exchange; the middle-range hybrid HISS; or plain r²SCAN, whose gap is too narrow. The cell has 170 sites, on r²SCAN's lattice, with one mean-value k-point and smooth cutoffs centred on 510 eV (HSE06 and HISS) and 540 eV (DD-r²SCAN and r²SCAN). Each charge's start came from a search of many sites, shapes and spins in r²SCAN and HSE06, on an earlier build. HSE06 relaxed those starts. To find two states that a downhill path joins, one charge's structure is then given the other charge and relaxed. Each method relaxed both states at those spins, and followed each along the line through the minima, with closed shells kept unpolarised. Lower electronic states were searched for at both minima's structures, and not at the other points. The points take a looser SCF tolerance than the default, which moved a test's energy by under 0.2 meV. Where the carrier leaves its orbital on the defect, the difference of the two curves is extended as a straight line. Levels have Kumagai and Oba's correction (Phys. Rev. B 89, 195205), and count from that method's own band edges. The ions beyond the cell are added, as a second vibration that a point charge displaces, to the relaxation energies, Huang–Rhys factors, light, barriers and cross-sections. Cross-sections follow Alkauskas, Yan and Van de Walle (Phys. Rev. B 90, 075202), on each method's anharmonic curves. All take HSE06's electron–phonon coupling with the bands within 26 meV of the edge, uncorrected for the cell's charge, and a point charge's Sommerfeld factor at HSE06's harmonic mean mass. That analysis is by our own code. There is no spin–orbit coupling, dispersion term, vibrational entropy or narrowing of the gap by vibrations.", "lab_check": {"result": "This kind missed most of the marks that were set before it was compared with measurements. Only its levels passed. The figures are HSE06's, mostly for Si, Ge and GaN, and no gate oxide or silicon nitride was checked.", "levels": "Passed in HSE06 and DD-r²SCAN, and missed in the other two. 55 of 57 were found, and missed by 0.13 eV on average (10% of the gap), and by up to 0.67. DD-r²SCAN's missed by 0.13, HISS's by 0.18 and r²SCAN's by 0.28. Differences within a host missed by 0.14 eV, which is 90% of their mean size, though those over 0.2 eV had the right sign in 93% of pairs. The only three in oxides (Ga₂O₃ and ZnO) were all about 0.4 eV too shallow (34 to 71% of their depth). HSE06's gaps of GaN and AlN are 8% too narrow, and the other hybrids' 5 to 16% too wide. Oxides' gaps may be further off.", "relaxation_energies": "Missed. 20 were too large by 0.17 eV on average (53% of the measured mean), as an offset and not a factor, and the other hybrids' were larger still. In GaN about 0.07 eV of that comes from how the measured ones are defined. Changes within a host were good to 28%, and those over 0.1 eV had the right sign in 96% of pairs. Ten phonon energies were 37% too low, largely as they leave out the ions beyond the cell.", "light": "Missed. All 16 energies were too low, by 0.45 eV on average (17%; DD-r²SCAN's missed by 12% and HISS's by 11%) and by up to 1.3 in ZnO, though changes over 0.2 eV within a host all had the right sign. Ten widths in GaN were within 11% on average, but their order was unreliable.", "cross_sections": "Missed badly. 30 of 44 got a value. The 16 that release under three times their relaxation energy were off by a median factor of 10, and by up to 10⁵. The other 14 were off by a median factor of about 6,000, and by up to 10¹⁰ or more, nearly all too low, as were all 7 at attractive centres.", "barriers": "Missed. The cross-sections' own had a value for only 11, which missed by 0.02 eV on average, or as much as their size. Of the 16 classical barriers on the curves, 8 were under 0.1 eV, and the rest were 0.12 to 2.3 eV. So a high barrier or a small cross-section here doesn't show that the real capture is slow."}, "known_error": "A random sample, of 69 levels of 25 defects, was repeated in HSE06 in a cell about twice as large, at one k-point. In gaps over 2 eV the levels moved by 0.3% of the gap on average, the relaxation energies by 1.5% of their mean and the barriers by 5% of theirs. In narrower gaps those were 1.3%, 7% and 27%, the last mostly in a few cases. Cross-sections typically moved under twofold, but at worst by over 10⁵ (in Ge). By the later, fuller set of those repeats, about one in nine distances between the minima, and one in seven Huang–Rhys factors, moved by 10% or more. Searching 26 crossings in all coordinates changed their barriers by about 20% of their mean, and lowered 5 by over 0.1 eV. In a small cell, VASP's HSE06 repeated 172 sums of the two relaxation energies to 0.3% of their mean in the wider gaps, and to 0.5% in the narrower. In one more it ended in another electronic state, and was 55% higher. A barrier that rests on an extended curve is rough. Searching 61 defects again, with three times the random moves, found a lower state at 7 of their 183 stable charges (4%).", "definitions": "Q is the mass-weighted distance along the straight line from the higher charge's minimum (x = 0) to the lower's (x = 1). A charge's relaxation energy is its energy at the other's structure above its own minimum. Its phonon energy is from the cell's curvature along Q about that minimum, and its Huang–Rhys factor counts the phonons in its relaxation. A barrier on the curves is the least classical energy at which the two states meet, with the carrier at its band's edge. Tunnelling or a crossing off the line can make a real activation energy far lower, and a repulsive centre's field adds to it. Marcus's is (released − λ)²/4λ, for the mean relaxation energy λ, where the two are within twofold. A capture is inverted if it releases more than the final charge's relaxation energy. Light's energies are vertical ones, between the level and that band's edge. They're given where they lie in the gap and both charges keep the carrier on the defect, and don't show that it glows. A width is at half height, for a Gaussian. It takes one vibration along the line for all those in the cell, and so is narrower than they would give wherever soft and stiff ones both take part. A cross-section is for direct capture by many phonons alone, into one final structure, and is the coefficient over √(3kT/m), with the density-of-states mass. It leaves out capture through excited or hydrogen-like states, other vibrations, Auger capture and light, so a real one can be far larger. The carrier is taken to be in its band, though many oxides trap holes by themselves. A host's atom between the sites, with an empty site beside it, has sometimes just swung aside by about 1 Å, with its bonds whole. A small v is a vacancy.", "notes_with_values_in_HSE06_unless_they_name_another_method": ["In this host HSE06 traps a hole with no defect, about 0.24 eV from its band's edge. So a defect binds one only by as much as its level is deeper than that.", "Some of these results are doubtful; see the notes after them."], "band_gap_eV": {"HSE06": 4.21, "DD-r²SCAN": 5.54, "HISS": 5.39, "r²SCAN": 3.02}, "level_above_valence_band_eV": {"HSE06": 0.5, "DD-r²SCAN": 1.12, "HISS": 0.93, "r²SCAN": -0.17}, "distance_between_the_minima_u½Å": {"HSE06": 2.62, "DD-r²SCAN": 2.75, "HISS": 2.85, "r²SCAN": 2.0}, "longest_move_of_an_atom_Å": {"HSE06": 0.25, "DD-r²SCAN": 0.28, "HISS": 0.3, "r²SCAN": 0.16}, "part_of_each_relaxation_energy_from_ions_beyond_the_cell_eV": 0.3, "states": [{"charge": 2, "net_spin_μB": 5, "structure_in_HSE06": "One S lies 0.70 Å from a 3-fold site of O, with 4 Ga at 2.28 to 2.93 Å, 4 O at 2.37 to 2.89 Å and 1 Fe at 2.44 Å. One Fe lies on a 6-fold site of Ga, with 5 O at 1.92 to 2.10 Å and 1 S at 2.44 Å. Those two atoms are 2.44 Å apart.", "relaxation_is_a_rough_one_from_an_extended_curve_in": "r²SCAN", "relaxation_energy_eV": {"HSE06": 0.89, "DD-r²SCAN": 1.06, "HISS": 1.1, "r²SCAN": 0.6}, "phonon_energy_meV": {"HSE06": 30, "DD-r²SCAN": 31, "HISS": 32, "r²SCAN": 25}, "Huang_Rhys_factor": {"HSE06": 24.0, "DD-r²SCAN": 28.0, "HISS": 29.0, "r²SCAN": 16.0}}, {"charge": 1, "net_spin_μB": 4, "structure_in_HSE06": "One S lies 0.47 Å from a 3-fold site of O, with 2 Ga at 2.24 to 2.36 Å, 1 Fe at 2.34 Å and 5 O at 2.63 to 2.88 Å. One Fe lies on a 6-fold site of Ga, with 5 O at 1.92 to 2.11 Å and 1 S at 2.34 Å. Those two atoms are 2.34 Å apart.", "relaxation_energy_eV": {"HSE06": 1.26, "DD-r²SCAN": 1.47, "HISS": 1.55, "r²SCAN": 0.84}, "phonon_energy_meV": {"HSE06": 37, "DD-r²SCAN": 38, "HISS": 38, "r²SCAN": 34}, "Huang_Rhys_factor": {"HSE06": 29.0, "DD-r²SCAN": 35.0, "HISS": 37.0, "r²SCAN": 19.0}}], "electron_capture": {"reaction": "Fe_Ga–S_O(+2) + e⁻ → Fe_Ga–S_O(+1)", "centre": "attractive", "energy_released_eV": {"HSE06": 3.71, "DD-r²SCAN": 4.42, "HISS": 4.46, "r²SCAN": 3.19}, "barrier_rests_on_an_extended_curve_in": "HSE06, DD-r²SCAN and r²SCAN", "barrier_on_the_curves_eV": {"HSE06": "0.3 to 0.5, by where the extension begins", "DD-r²SCAN": "over 0.5", "HISS": "not found, as too few points count"}, "Marcus's_barrier_eV": {"HSE06": 1.62, "DD-r²SCAN": 1.98, "HISS": 1.86, "r²SCAN": 2.12}, "emitted_light_eV": {"HSE06": 2.45, "DD-r²SCAN": 2.96, "HISS": 2.92, "r²SCAN": 2.35}, "its_width_at_0_K_eV": {"HSE06": 0.51, "DD-r²SCAN": 0.58, "HISS": 0.58, "r²SCAN": 0.5}, "absorbed_light_that_frees_the_carrier_eV": {"DD-r²SCAN": 5.48}, "doubts_on_the_cross_section": "An attractive centre often captures much faster through its hydrogen-like states.", "direct_multiphonon_cross_section_at_300_K_cm²": {"r²SCAN": "under 1e-24"}, "in_HSE06": {"coupling_eV_per_u½Å": 0.027, "coupling_taken_at": "Fe_Ga–S_O(+1)", "Sommerfeld_factor_at_300_K": 15.0}}, "hole_capture": {"reaction": "Fe_Ga–S_O(+1) + h⁺ → Fe_Ga–S_O(+2)", "centre": "repulsive", "energy_released_eV": {"HSE06": 0.5, "DD-r²SCAN": 1.12, "HISS": 0.93, "r²SCAN": -0.17}, "barrier_rests_on_an_extended_curve_in": "DD-r²SCAN and r²SCAN", "barrier_on_the_curves_eV": {"HSE06": 0.07, "DD-r²SCAN": 0.0, "HISS": 0.01}, "Marcus's_barrier_eV": {"HSE06": 0.08, "DD-r²SCAN": 0.0, "HISS": 0.03, "r²SCAN": 0.27}, "emitted_light_eV": {"DD-r²SCAN": 0.06}, "absorbed_light_that_frees_the_carrier_eV": {"HSE06": 1.75, "DD-r²SCAN": 2.58, "HISS": 2.48, "r²SCAN": 0.67}, "doubts_on_the_cross_section": "A point charge overstates the repulsion of so heavy or weakly screened a carrier.", "direct_multiphonon_cross_section_at_300_K_cm²": {"HSE06": 9.4e-20, "DD-r²SCAN": 9e-19, "HISS": 7e-19, "r²SCAN": 9.7e-24}, "its_range_among_the_hybrids_in_decades": 1.0, "in_HSE06": {"coupling_eV_per_u½Å": 0.041, "coupling_taken_at": "Fe_Ga–S_O(+2)", "Sommerfeld_factor_at_300_K": 1.4e-05, "coefficient_at_300_K_cm³_per_s": 5.7e-13, "cross_section_cm²": {"150 K": 2e-21, "450 K": 6.3e-19}, "its_activation_energy_near_300_K_eV": 0.13}}, "agreement_between_methods": {"the_level_lies": {"in the gap's lower half": "HSE06, DD-r²SCAN and HISS", "outside the gap": "r²SCAN"}, "the_electron's_capture_is": {"inverted": "HSE06, DD-r²SCAN, HISS and r²SCAN"}, "the_hole's_capture_is": {"not inverted": "HSE06, HISS and r²SCAN", "inverted": "DD-r²SCAN"}, "range_of_λ_among_the_hybrids_as_percent_of_its_mean": 21}, "atoms_in_HSE06": {"orbital_that_takes_the_carrier": "By Löwdin's projections at x = 0.5 and one k-point, which can make like atoms differ, it has 40% on S1 (mostly p) and 32% on O6 (mostly p), and 2% on the half of the atoms that is furthest from the defect.", "bonds_and_near_distances_that_change_most_Å_from_+2_to_+1": ["S1–O6 2.37 → 2.81", "Ga2–S1 2.625 → 2.355", "O6–Ga5 2.124 → 1.916", "O6–O7 2.88 → 3.03", "S1–Fe1 2.440 → 2.338", "Ga6–O7 2.087 → 2.006", "Ga4–O6 2.020 → 1.939", "Ga4–O8 1.996 → 2.063"], "columns": "atom | place at x = 0, in Å from the defect's middle | move to x = 1, in Å | moments at x = 0 and 1, in μB | Bader charges likewise", "nearest_atoms": ["S1 | 0.51 -0.78 -0.79 | -0.18 -0.10 0.14 | 0.05 -0.36 | -0.39 -0.64", "Fe1 | -0.51 0.78 0.79 | 0.00 -0.02 0.00 | 4.04 3.96 | 1.89 1.88", "O1 | -2.35 0.62 0.28 | -0.01 -0.01 0.01 | 0.13 0.12 | -1.30 -1.30", "O2 | -0.13 2.18 -0.49 | -0.01 -0.01 0.00 | 0.12 0.12 | -1.28 -1.29", "O3 | -0.65 2.20 2.11 | 0.00 -0.01 -0.01 | 0.12 0.11 | -1.31 -1.31", "O4 | 1.45 0.68 1.41 | 0.00 0.01 -0.02 | 0.08 0.07 | -1.32 -1.32", "O5 | -0.63 -0.91 2.02 | 0.00 0.01 0.05 | 0.09 0.06 | -1.32 -1.33", "Ga1 | -0.72 -0.87 -2.71 | 0.01 -0.01 0.07 | 0.00 -0.01 | 1.88 1.87", "O6 | 2.25 0.56 -1.66 | 0.14 0.12 -0.10 | 0.38 0.00 | -1.11 -1.33", "Ga2 | -0.51 -2.56 0.86 | -0.01 0.01 -0.06 | 0.04 0.00 | 1.99 1.97", "Ga3 | 2.82 0.65 0.14 | -0.05 0.01 -0.10 | 0.01 0.01 | 1.98 1.98", "Ga4 | 2.69 -0.90 -2.99 | -0.02 0.05 0.07 | 0.00 0.00 | 2.06 2.05", "Ga5 | 2.63 2.20 -2.95 | 0.04 -0.02 0.04 | 0.01 0.00 | 2.05 2.05", "Ga6 | 2.62 -3.96 -2.92 | 0.01 0.04 0.03 | -0.01 -0.01 | 2.05 2.05", "O8 | 2.82 -2.41 -4.29 | -0.01 0.01 0.01 | -0.01 0.00 | -1.34 -1.34"]}, "curves_in_HSE06": {"columns": "x | Q in u½Å | the cell's energy in eV above its own minimum, of Fe_Ga–S_O(+2) | of Fe_Ga–S_O(+1). Brackets mark a point that the curve leaves out, as one charge's electrons are changing their state there or before it, and a dash one that wasn't obtained.", "points": ["-2.20 | -5.77 | 3.077 | (6.848)", "-1.00 | -2.63 | 0.242 | 3.083", "-0.45 | -1.19 | 0.137 | 1.720", "0.00 | 0.00 | 0.000 | 0.961", "0.25 | 0.66 | 0.043 | 0.589", "0.50 | 1.31 | 0.167 | 0.272", "0.75 | 1.97 | 0.357 | 0.070", "1.00 | 2.62 | 0.593 | 0.000", "1.36 | 3.56 | (0.969) | 0.151", "1.70 | 4.47 | – | 0.619", "2.04 | 5.35 | – | 1.427", "2.37 | 6.21 | – | 2.637"]}, "host_crystal": {"primitive_cell_Å": ["0.0000 3.0398 0.0000", "-1.3888 0.0000 5.6410", "6.1283 -1.5199 0.0022"], "supercell_matrix": [[-2, -2, -1], [-4, 1, 0], [1, -1, -2]], "nearest_image_Å": 12.6, "means_over_directions_in_r²SCAN": {"optical_permittivity": 3.78, "static_permittivity": 11.0, "mean_longitudinal_optical_phonon_meV": 80}, "masses_of_one_band_and_valley_in_HSE06": {"electron": {"density_of_states": 0.27, "harmonic_mean": 0.27}, "hole": {"density_of_states": 3.7, "harmonic_mean": 3.6}}}, "notes_on_the_results": {"notes_with_values_in_HSE06_unless_they_name_another_method": ["This Fe_Ga–S_O(+2) lies 1.31 eV above the lowest that was found at that charge, and so is metastable. The level between the two charges' lowest states is at 1.80 eV from the valence band's edge.", "Fe_Ga–S_O(+1) is never the lowest charge (a negative U), by at least 0.21 eV: +2 and 0 are equal at 1.59 eV from the valence band's edge.", "In r²SCAN the search's lowest Fe_Ga–S_O(+1) had a net spin of 2 μB, but that method's values here are at HSE06's spin.", "Fe_Ga–S_O(+1) has opposed moments, and may be a broken-symmetry stand-in for its true spin state.", "In r²SCAN the level lies outside the gap, so one of the two charges would give up its carrier to a band."]}, "run_times": ["HSE06 relaxation and search for lower electronic states in our DFT code, 4 runs (170 atoms): 39 to 99 s each on one H100.", "HSE06 in our DFT code: both charges' relaxations, the points of both curves, and the searches for lower electronic states (170 atoms): 345 s on one H100.", "HSE06 relaxation of the perfect supercell, and band edges in the primitive cell, in our DFT code (170 atoms): 19 s on one H200.", "HSE06 electron–phonon couplings with the band edges in our DFT code (170 atoms): 220 s on one H100.", "DD-r²SCAN in our DFT code: both charges' relaxations, the points of both curves, and the searches for lower electronic states (170 atoms): 449 s on one H100.", "DD-r²SCAN relaxation of the perfect supercell, and band edges in the primitive cell, in our DFT code (170 atoms): 17 s on one H200.", "HISS in our DFT code: both charges' relaxations, the points of both curves, and the searches for lower electronic states (170 atoms): 579 s on one H100.", "HISS relaxation of the perfect supercell, and band edges in the primitive cell, in our DFT code (170 atoms): 51 s on one H200.", "r²SCAN in our DFT code: both charges' relaxations, the points of both curves, and the searches for lower electronic states (170 atoms): 1,825 s on 32 vCPUs (Intel Xeon 6975P-C).", "r²SCAN relaxation of the perfect supercell, and band edges in the primitive cell, in our DFT code (170 atoms): 20 s on 32 vCPUs (AMD EPYC)."]}